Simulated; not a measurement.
{"property": "XPS core-level shifts at a defect", "host": "wurtzite GaN", "formula": "GaN", "space_group": "P6_3mc", "defect": "Be on a site of Ga next to P on a site of N", "symbol": "Be_Ga–P_N(-1)", "charge": -1, "series": ["Core-level shifts of P in wurtzite GaN", "Core-level shifts of Be in wurtzite GaN", "Core-level shifts of the host's atoms around a guest on a site of Ga next to P on a site of N in wurtzite GaN"], "method": "Every value is calculated by DFT, and not measured, in the plane-wave PAW program VASP 6.6.1. The cell has 156 sites, on a lattice from r²SCAN in our DFT code, with one mean-value k-point, a cutoff of 410 eV, a finer grid for the density than usual and the PAW files Be_GW, Ga_d_GW, N and P_GW. The start is the lowest state of this charge in an earlier search of many sites, shapes and spins, in r²SCAN and HSE06. Its relaxation is in the meta-GGA r²SCAN, as a closed shell. That state's bonds, charges and core levels are used to choose at most three atoms, within 5.5 Å of the defect. On that structure, r²SCAN, the screened hybrid HSE06 and the GGA PBEsol give each one's binding energy as the difference of two total energies (ΔSCF), without and with a whole core hole. Its electron leaves the cell, the valence electrons relax, and the atoms and the other core electrons are held. The hole has no spin, and there is no spin–orbit coupling. Such an energy holds a constant of the PAW file, so only its shift is given, from a reference in the same supercell. Our own code aligns each cell with the perfect one by its far atoms' core levels, and takes out the potential of a charged defect's images, as Kumagai and Oba's point charges (Phys. Rev. B 89, 195205) in the crystal's calculated static permittivity. Bader charges are from critic2, with the smooth valence density summed in the whole density's basins, so they can differ from all-electron ones. The warm-ups start from neutral atoms' density, which in a charged cell draws a harmless warning from VASP's mixer (BRMIX).", "definitions": "A positive shift is to a higher binding energy. It's that between two peaks of one sample, with one Fermi level, in the limit of few defects. A defect that moves the Fermi level also moves all the peaks together, which isn't counted. A charged defect's own potential is counted, with no screening by free carriers or by a nearby defect of the other sign. The initial-state part is from the Kohn–Sham core level in the ground state, and the screening part is the rest, which is negative where the electrons screen the hole better than at the reference. The final state is the one that an SCF with a closed shell reached, and there are no satellites, widths or intensities. Few atoms lie beside a dilute defect, so a shift doesn't show that its peak could be seen. A small v is a vacancy.", "lab_check": "This method missed its lab check, whose mark was a mean miss of 25%. On 36 shifts of a host's atom with one or two known bonds changed, r²SCAN's mean miss was 0.63 eV, or 56% of the measured shifts' mean size (59% in HSE06 and 52% in PBEsol). Of the 34 that were measured at 0.3 eV or more, it gave 33 the right sign and 1 almost no shift, but it gave the smaller shift of Si–H in silicon the wrong sign. All are lines of O, C, Si, Ge or As, so no metal's line was checked, and none was measured at a lone defect in a bulk crystal. They are of the same bond at a surface, at an interface or in a film, where its strain, screening and charge differ. Our shift was too large in 13 of the 14 where our defect was charged (mostly O–H), and too small in 15 of the 22 where it was neutral. On 6 shifts between two forms of a guest, mostly in heavily doped or implanted samples, r²SCAN's mean miss was 2.55 eV (89%), with every sign right. Most of that miss is from two shifts in SiO₂ between forms of opposite charge, which it made about 2.5 times too large.", "known_error": "In our tests in r²SCAN, a cell about twice as large moved 35 shifts at 16 charged defects by a mean 0.02 eV (1.5% of their mean size) and at most 0.08, and 12 shifts at 6 neutral ones by a mean 0.04 eV (6%) and at most 0.15, at a deep defect in silicon. A cutoff of 600 eV with harder PAW files for the light elements moved 20 shifts by a mean 0.01 eV (0.7%). Like atoms' core levels in the perfect cells differ by up to 0.04 eV, and mostly by under 0.01, so a shift of under 0.1 eV means little. Searching 61 defects again, with three times the random moves, found a lower state at 7 of their 183 stable charges (4%).", "notes": ["In our tests on a few gas molecules, the frozen core of this PAW file for P made P 2p shifts about 8% larger than all-electron ΔSCF's in PySCF.", "For Be 1s, r²SCAN's initial-state shifts are rough, and so are its screening parts. The whole shifts aren't affected."], "lines": [{"line": "P 2p", "atom": "P1", "which": "the defect's own P", "neighbours_in_r²SCAN": "1 Be at 2.08 Å and 3 Ga at 2.20 to 2.21 Å", "Bader_charge_in_r²SCAN_e": -1.21, "against": "the line of P_Ga(+2) in the same crystal", "shift_eV": {"r²SCAN": -6.97, "HSE06": -7.13, "PBEsol": -6.51}, "agreement_between_methods": "The three methods agree on the sign. They span 0.62 eV, or 9% of their mean size.", "parts_in_r²SCAN_eV": {"initial_state": -6.55, "screening": -0.42}, "alignment_and_images_included_in_r²SCAN_eV": -0.98, "reference_sites_in_r²SCAN": [{"neighbours": "4 N at 1.69 to 1.70 Å", "Bader_charge_e": 3.33}]}, {"line": "Be 1s", "atom": "Be2", "which": "the defect's own Be", "neighbours_in_r²SCAN": "3 N at 1.78 to 1.79 Å and 1 P at 2.08 Å", "Bader_charge_in_r²SCAN_e": 1.68, "against": "the line of Be_Ga(-1) in the same crystal", "shift_eV": {"r²SCAN": -0.56, "HSE06": -0.56, "PBEsol": -0.52}, "agreement_between_methods": "The three methods agree on the sign. They span 0.04 eV, or 7% of their mean size.", "alignment_and_images_included_in_r²SCAN_eV": 0.07, "reference_sites_in_r²SCAN": [{"neighbours": "4 N at 1.82 to 1.83 Å", "Bader_charge_e": 1.71}]}, {"line": "Ga 2p", "atom": "Ga7", "which": "the Ga whose bonds the defect changes most, or one of several such, which is on or near a site of its own, 2.2 Å from the nearest part of the defect", "neighbours_in_r²SCAN": "3 N at 1.94 to 1.95 Å and 1 P at 2.20 Å", "Bader_charge_in_r²SCAN_e": 1.4, "against": "the line of Ga in the perfect crystal", "shift_eV": {"r²SCAN": -0.63, "HSE06": -0.64, "PBEsol": -0.6}, "agreement_between_methods": "The three methods agree on the sign. They span 0.04 eV, or 6% of their mean size.", "parts_in_r²SCAN_eV": {"initial_state": -0.39, "screening": -0.24}, "alignment_and_images_included_in_r²SCAN_eV": -0.31, "reference_sites_in_r²SCAN": [{"neighbours": "4 N at 1.95 Å", "Bader_charge_e": 1.61}]}], "structure_in_r²SCAN": {"shape": "One P lies on a 4-fold site of N, with 1 Be at 2.08 Å and 3 Ga at 2.20 to 2.21 Å. One Be lies 0.33 Å from a 4-fold site of Ga, with 3 N at 1.78 to 1.79 Å and 1 P at 2.08 Å. Those two atoms are 2.08 Å apart.", "largest_force_eV_per_Å": 0.02, "triplet_above_the_closed_shell_at_this_structure_and_k_point_eV": 2.79, "nearest_and_most_shifted_atoms": {"columns": "atom, x, y and z (Å from the defect's middle), Bader charge (e), and initial-state shift (eV; Be 1s, Ga 2p, N 1s and P 2p) from its own site in the perfect crystal, or for one of the defect's own atoms from its reference", "rows": ["P1 -0.846 -0.488 -0.354 -1.21 -6.55", "Be2 0.846 0.488 0.354 +1.68 -0.31", "N3 0.649 2.117 -0.344 -1.74 -0.84", "N4 2.160 -0.497 -0.345 -1.74 -0.83", "N5 0.638 0.370 2.129 -1.74 -0.86", "Ga6 -1.009 -2.583 0.301 +1.41 -0.39", "Ga7 -2.743 0.419 0.299 +1.40 -0.39", "Ga8 -1.009 -0.577 -2.553 +1.42 -0.39", "Ga9 3.775 0.349 0.242 +1.60 -0.47", "Ga10 2.186 3.099 0.241 +1.60 -0.47", "Ga11 2.168 -0.563 2.812 +1.61 -0.45", "Ga12 0.593 2.162 2.812 +1.61 -0.46", "Ga13 -0.970 -0.558 2.744 +1.62 -0.32", "Ga14 -0.967 3.028 0.238 +1.61 -0.38", "Ga15 2.139 -2.354 0.237 +1.61 -0.38", "Ga16 2.144 -0.550 -2.294 +1.61 -0.39", "N17 0.614 0.357 -3.082 -1.61 -0.54"]}, "references": {"Be_Ga(-1)": "One Be lies on a 4-fold site of Ga, with 4 N at 1.82 to 1.83 Å.", "P_Ga(+2)": "One P lies on a 4-fold site of Ga, with 4 N at 1.69 to 1.70 Å."}, "primitive_cell_Å": ["3.1839 0.0000 0.0000", "-1.5920 2.7574 0.0000", "0.0000 0.0000 5.1846"], "supercell_matrix": [[3, -1, 1], [-2, -3, 2], [1, -2, -2]], "nearest_image_Å": 12.6}, "run_times": ["r²SCAN relaxation in VASP, with core levels and a triplet's single point, 3 runs (156 atoms): 953 to 1,108 s each on 16 vCPUs (AMD EPYC).", "r²SCAN relaxation of the perfect cell in VASP, with core levels (156 atoms): 701 s on 16 vCPUs (AMD EPYC).", "r²SCAN single point in VASP, and its Bader charges in critic2, 4 runs (156 atoms): 479 to 612 s each on 16 vCPUs (AMD EPYC).", "r²SCAN single points without a core hole and with each, in VASP, from a semilocal warm-up, 5 runs (156 atoms): 570 to 2,229 s each on 16 vCPUs (AMD EPYC, Intel Xeon).", "HSE06 single point without a core hole, in VASP, from a semilocal warm-up, 4 runs (156 atoms): 2,179 to 3,015 s each on 16 vCPUs (AMD EPYC, Intel Xeon).", "HSE06 single point with a core hole, in VASP, from a semilocal warm-up, 7 runs (156 atoms): 1,786 to 4,526 s each on 16 vCPUs (AMD EPYC, Intel Xeon).", "PBEsol single points without a core hole and with each, in VASP, from a semilocal warm-up, 5 runs (156 atoms): 486 to 1,534 s each on 16 vCPUs (AMD EPYC).", "PBEsol single point without a core hole, in VASP, from a semilocal warm-up (156 atoms): 181 s on 16 vCPUs (Intel Xeon)."]}